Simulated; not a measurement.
{"series": "Films of TiN(001) between two crystals of Mo(110)", "what_changes": "the film's thickness", "about": "These values are gathered from the members' own records, and the series may have further members that aren't given here. A pair of members is compared in the methods that have both. The methods disagree on it if two put it in opposite orders, each by more than any stated margin, and it's otherwise too close to tell if one is within that margin. Signs are counted likewise. A percentage is null where the mean size is within the margin. Agreement between methods doesn't show that they're right.", "quantities": [{"quantity": "the specific resistance at 300 K, in fΩ m²", "methods_and_checks": ["Landauer transmission at zero bias between perfect leads, by plane-wave DFT, with every method on one structure. The value is 1/G − (1/G₁ + 1/G₂)/2, where G₁ and G₂ are the ballistic conductances of the two leads alone. This method missed its lab check. On sharp joins of 27 pairs of elemental metals, the main method differed from the resistances measured in cold, mostly sputtered multilayers by a factor of 1.8 on average, with 16 too high, and several off by over threefold. A magnet counted by a quarter of the sum of its two spins' resistances. Without the 4 pairs that mix most in those samples the mean factor was 1.6. Where two pairs' measurements differ by over 75%, it ordered them rightly 83% of the time. Through a layer of h-BN it was many orders of magnitude under the one measurement, whose transferred sheet may not have been in clean contact. We found no usable measurement for a conducting liner, a residue or a compound's join."], "members": [{"member": "1 atomic plane of TiN(001)", "note": "7:5:7 cells of Mo:TiN:Mo, with their closest rows of metal atoms 9° apart and strains of up to 2.6%. The TiN is partly rebuilt, with its atoms 0.5 Å from its crystal's sites on average, and up to 1.5 Å. Other forms, in r²SCAN: 1.26 (0.02 J/m² higher).", "r²SCAN": 1.31, "PBEsol": 1.21, "LAK": 1.45}, {"member": "2 atomic planes of TiN(001)", "note": "7:5:7 cells of Mo:TiN:Mo, with their closest rows of metal atoms 9° apart and strains of up to 2.6%. Other forms, in r²SCAN: 1.79 (0.04 J/m² higher).", "r²SCAN": 1.5, "PBEsol": 1.44, "LAK": 1.6}, {"member": "4 atomic planes of TiN(001)", "note": "7:5:7 cells of Mo:TiN:Mo, with their closest rows of metal atoms 9° apart and strains of up to 2.6%. Other forms, in r²SCAN: 1.83 (0.01 J/m² higher).", "r²SCAN": 1.72, "PBEsol": 1.66, "LAK": 1.78}, {"member": "6 atomic planes of TiN(001)", "note": "7:5:7 cells of Mo:TiN:Mo, with their closest rows of metal atoms 9° apart and strains of up to 2.6%. Other forms, in r²SCAN: 1.7 (0.03 J/m² higher).", "r²SCAN": 1.48, "PBEsol": 1.45, "LAK": 1.54}], "agreement": {"margin": 0.02, "all methods": {"on_each_member's_sign": {"agree": 4, "disagree": 0}, "on_each_pair's_order": {"agree": 5, "disagree": 0, "too_close_to_tell": 1}}, "PBEsol against r²SCAN": {"on_each_member's_sign": {"agree": 4, "disagree": 0}, "on_each_pair's_order": {"agree": 5, "disagree": 0, "too_close_to_tell": 1}, "mean_difference": -0.0625, "mean_absolute_difference_as_percent_of_the_mean_size": 4.2, "mean_absolute_difference_in_changes_between_members_as_percent_of_their_mean_size": 16.8}, "LAK against r²SCAN": {"on_each_member's_sign": {"agree": 4, "disagree": 0}, "on_each_pair's_order": {"agree": 5, "disagree": 0, "too_close_to_tell": 1}, "mean_difference": 0.09, "mean_absolute_difference_as_percent_of_the_mean_size": 6.0, "mean_absolute_difference_in_changes_between_members_as_percent_of_their_mean_size": 22.4}}}, {"quantity": "the work of adhesion (the least, where several interfaces were parted), in J/m²", "methods_and_checks": ["Plane-wave DFT, at 0 K, with the other methods as single points. Works of adhesion missed our lab check, on 12 similar pairs, nearly all with Cu. Clean cells at 0 K differed from the measurements, most of which were made hot, by 99% of their size on average (10 too high)."], "members": [{"member": "1 atomic plane of TiN(001)", "note": "7:5:7 cells of Mo:TiN:Mo, with their closest rows of metal atoms 9° apart and strains of up to 2.6%. The TiN is partly rebuilt, with its atoms 0.5 Å from its crystal's sites on average, and up to 1.5 Å.", "r²SCAN": 2.89, "PBEsol": 3.17, "RPBE": 2.36}, {"member": "2 atomic planes of TiN(001)", "note": "7:5:7 cells of Mo:TiN:Mo, with their closest rows of metal atoms 9° apart and strains of up to 2.6%.", "r²SCAN": 2.69, "PBEsol": 2.96, "RPBE": 2.11}, {"member": "4 atomic planes of TiN(001)", "note": "7:5:7 cells of Mo:TiN:Mo, with their closest rows of metal atoms 9° apart and strains of up to 2.6%.", "r²SCAN": 2.72, "PBEsol": 2.99, "RPBE": 2.12}, {"member": "6 atomic planes of TiN(001)", "note": "7:5:7 cells of Mo:TiN:Mo, with their closest rows of metal atoms 9° apart and strains of up to 2.6%.", "r²SCAN": 2.65, "PBEsol": 2.89, "RPBE": 2.05}], "agreement": {"margin": 0.05, "all methods": {"on_each_member's_sign": {"agree": 4, "disagree": 0}, "on_each_pair's_order": {"agree": 4, "disagree": 0, "too_close_to_tell": 2}}, "PBEsol against r²SCAN": {"on_each_member's_sign": {"agree": 4, "disagree": 0}, "on_each_pair's_order": {"agree": 4, "disagree": 0, "too_close_to_tell": 2}, "mean_difference": 0.265, "mean_absolute_difference_as_percent_of_the_mean_size": 9.7, "mean_absolute_difference_in_changes_between_members_as_percent_of_their_mean_size": 16.0}, "RPBE against r²SCAN": {"on_each_member's_sign": {"agree": 4, "disagree": 0}, "on_each_pair's_order": {"agree": 4, "disagree": 0, "too_close_to_tell": 2}, "mean_difference": -0.578, "mean_absolute_difference_as_percent_of_the_mean_size": 21.1, "mean_absolute_difference_in_changes_between_members_as_percent_of_their_mean_size": 30.7}}}]}